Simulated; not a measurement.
{"formula": "Ba2SiO4", "space_group": "P2_1/m", "property": "dielectric response", "method": {"name": "r²SCAN perturbation theory, at 0 K", "program": "dft", "known_error": "In our tests against measurements, in r²SCAN, electronic permittivities of main-group and closed-shell compounds were typically 4% too high (65 crystals), and static ones under 20 were 4% off (85, mostly measured at room temperature)."}, "notes": ["The indices and the reflectance, at normal incidence, hold well below the gap and above the vibrations, and the polarisability is by Clausius and Mossotti's relation. A single permittivity is a mean over directions, and the single index and the reflectance follow from the mean electronic permittivity. The principal indices are listed lowest first, and the birefringence is their spread.", "Tensors have x along a and y in the plane of a and b, and a Born tensor is that of the atom at its site's listed position, with a row for each direction of the field. An element's sites are numbered in the structure's order.", "The listed frequencies are harmonic, at Γ and transverse, with each degenerate set given once. Stability away from Γ wasn't calculated.", "The remaining notes are on the crystal's structure and ground state.", "The gap in r²SCAN is typically 20 to 30% too narrow, by our tests."], "caution": "The crystal's structure or ground state is in some doubt; see the notes after the results.", "structure": {"cell": {"a": 5.804, "b": 5.738, "c": 7.736, "beta": 105.3}, "sites": [["Ba", "2e", 0.2107, 0.25, 0.0234], ["Ba", "2e", 0.2763, 0.25, 0.5464], ["Si", "2e", 0.7784, 0.25, 0.2194], ["O", "2e", 0.5723, 0.25, 0.3294], ["O", "2e", 0.6633, 0.25, 1.002], ["O", "4f", 0.0479, 0.522, 0.7272]], "relaxed_in": "r²SCAN", "starting_structure": "a calculated one from the Open Quantum Materials Database"}, "values": {"static_permittivity": 11.1, "electronic_permittivity": 3.05, "ionic_permittivity": 8.07, "refractive_index": 1.75, "principal_refractive_indices": [1.74, 1.74, 1.763], "birefringence": 0.023, "reflectance_below_the_gap": 0.074, "electronic_polarisability_Å3_per_formula_unit": 12.1, "static_permittivity_tensor": [[9.06, 0, 0.13], [0, 14.5, 0], [0.13, 0, 9.83]], "electronic_permittivity_tensor": [[3.08, 0, -0.04], [0, 3.03, 0], [-0.04, 0, 3.06]], "born_charges_e": [{"site": "Ba1", "mean": 2.6, "tensor": [[2.72, 0, -0.01], [0, 2.52, 0], [0.07, 0, 2.55]]}, {"site": "Ba2", "mean": 2.65, "tensor": [[2.55, 0, -0.14], [0, 2.58, 0], [-0.24, 0, 2.81]]}, {"site": "Si", "mean": 2.57, "tensor": [[2.69, 0, 0.02], [0, 2.5, 0], [0.02, 0, 2.51]]}, {"site": "O1", "mean": -1.94, "tensor": [[-2.41, 0, 0.44], [0, -1.49, 0], [0.41, 0, -1.91]]}, {"site": "O2", "mean": -1.94, "tensor": [[-2.05, 0, -0.16], [0, -1.74, 0], [-0.22, 0, -2.03]]}, {"site": "O3", "mean": -1.97, "tensor": [[-1.75, -0.04, -0.07], [0.1, -2.18, -0.05], [-0.02, -0.06, -1.97]]}], "infrared_active_frequencies_cm-1": [48, 84, 99, 150, 151, 173, 188, 191, 201, 343, 403, 468, 488, 518, 807, 881, 889, 902], "permittivity_that_each_adds": [0.1, 0.19, 2.57, 0.23, 0.0, 1.84, 1.23, 0.94, 0.3, 0.0, 0.01, 0.1, 0.12, 0.09, 0.01, 0.11, 0.11, 0.1], "other_optical_frequencies_cm-1": [76, 88, 89, 95, 106, 135, 136, 182, 191, 196, 208, 222, 354, 367, 477, 503, 524, 806, 884, 892, 909], "highest_polar_longitudinal_frequency_cm-1": 955}, "measured": ["Measured on Ba2SiO4 (Pnma): highest zone-centre phonon 910 cm⁻¹ (powder, Raman).", "Measured on Ba2SiO4 (Pnma): refractive index 1.81 (at 589 nm, least principal value, immersion).", "Measured on Ba2SiO4 (Pnma): refractive index 1.83 (at 589 nm, greatest principal value)."], "ground_state": {"method": "r²SCAN", "program": "dft", "energy_above_hull_meV_per_atom": 74, "magnetic_order": "none"}, "notes_on_the_results": {"notes": ["Of the 8.07 that the ions add to the mean permittivity, 2.57 comes from the vibration at 99 cm⁻¹ (kinetic energy 75% O, 14% Ba and 10% Si), 1.84 from that at 173 cm⁻¹ (51% O, 27% Ba and 22% Si) and 1.23 from that at 188 cm⁻¹ (69% O, 19% Ba and 12% Si). The lowest vibration that adds 0.1 or more is at 84 cm⁻¹ (97% Ba), and adds 0.19. The polar vibrations' mean frequency, weighted by what each adds and taken over inverse squares, is 136 cm⁻¹. That leaves out those under 84 cm⁻¹, which together add only 0.10.", "The lowest optical vibration's kinetic energy is 88% Ba and 12% O, and the highest one's 52% O and 48% Si.", "The structure's symmetry forbids piezoelectricity.", "The remaining notes are on the crystal's structure and ground state.", "The crystal lies 74 meV per atom above another structure of this formula, one from the Materials Project in space group Pnma."]}, "run_times": {"this_property": ["r²SCAN DFPT Γ-point phonons, permittivity and Born charges with their ground state (14 atoms, 36 k-points, further k-points of its own for the field's response): 25 s on 16 vCPUs (Intel Xeon)."]}}